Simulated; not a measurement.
{"formula": "Ga2GeSe", "space_group": "I-42d", "property": "elastic stiffness", "method": {"name": "r²SCAN, from the stresses under strains of about 1% with the atoms relaxed, at 0 K", "program": "dft", "known_error": "In our tests of r²SCAN on semiconductors and insulators without moments, the bulk modulus was typically 6% from the measured one (167 crystals), and the shear modulus 4%, mostly too high (57)."}, "notes": ["The constants are the independent ones, in Voigt's notation, with x along a and y in the plane of a and b.", "The first three moduli are a polycrystal's, as Hill's means of Reuss's and Voigt's bounds, and they give the sound speeds and the Debye temperature. The hydrostatic bulk modulus is a single crystal's, in the limit of zero pressure. The minimum conductivity is Cahill's estimate of what vibrations alone would carry in the same solid fully disordered, at high temperature, and isn't the crystal's.", "An elastically stable crystal can still have unstable vibrations."], "structure": {"cell": {"a": 5.728, "c": 11.581}, "sites": [["Ga", "8d", 0.2283, 0.25, 0.125], ["Ge", "4a", 0, 0, 0], ["Se", "4b", 0, 0, 0.5]], "relaxed_in": "r²SCAN", "starting_structure": "a calculated one from the Alexandria database"}, "values": {"bulk_modulus_GPa": 59.6, "shear_modulus_GPa": 35.7, "young_modulus_GPa": 89.3, "poisson_ratio": 0.25, "elastically_stable": true, "elastic_constants_GPa": {"C11": 91.2, "C12": 45.6, "C13": 41.8, "C33": 95.5, "C44": 44.7, "C66": 47.8}, "density_g_per_cm3": 5.09, "hydrostatic_bulk_modulus_GPa": 59.6, "bulk_modulus_bounds_GPa": [59.6, 59.6], "shear_modulus_bounds_GPa": [34.0, 37.4], "universal_anisotropy_index": 0.49, "bulk_over_shear_modulus": 1.67, "young_moduli_along_x_y_z_GPa": [62.7, 62.7, 70.0], "linear_compressibilities_along_x_y_z_per_TPa": [5.61, 5.61, 5.56], "longitudinal_sound_speed_km_per_s": 4.59, "transverse_sound_speed_km_per_s": 2.65, "mean_sound_speed_km_per_s": 2.94, "debye_temperature_K": 305, "minimum_lattice_thermal_conductivity_W_per_m_K": 0.67}, "ground_state": {"method": "r²SCAN", "program": "dft", "energy_above_hull_meV_per_atom": 0, "magnetic_order": "none"}, "notes_on_the_results": {"notes": ["The remaining notes are on the crystal's structure and ground state.", "At its size, the gap in r²SCAN is typically 20 to 40% too narrow, by our tests, and can be under half the real one."]}, "run_times": {"this_property": ["r²SCAN relaxation in a fixed cell for the elastic constants, 4 runs (8 atoms, 245 k-points): from 23 s (4 steps) to 63 s (5 steps) on 16 vCPUs, summing to 2.5 min."]}}